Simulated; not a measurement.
{"formula": "BaPd6Si4", "space_group": "P-6m2", "property": "optical response and colour of a metal", "method": {"name": "r²SCAN", "program": "dft", "known_error": "In our tests on 21 metals, its reflectance near 633 nm missed the measured one by 4 percentage points in the median, but by 19 to 28 in copper, TiN and AuAl₂, and in an earlier test by 38 in VN."}, "notes": ["The spectrum is that of independent particles, without local fields or spin–orbit coupling. The free electrons' damping isn't calculated, but taken as 0.1 eV. The transitions between bands are smeared by 0.1 eV, and their lifetimes, which would smooth peaks and dips, are left out.", "A reflectance is a flat surface's at normal incidence, and the colour is that of its mirror reflection in daylight. They and ε are means over polarisations. The film is free-standing and has that mean ε, and the sunlight is AM1.5G. The sphere is far smaller than the wavelength, and a value for a range is a mean over photon energy. The dip is the lowest clear local minimum from 390 to 750 nm, and its place is only rough.", "The lowest plasmon is taken as the first energy at which ε₁ rises through zero with an ε₂ under 2, or under 5 if that zero is sharp. The strongest peak of energy loss can lie far higher. Over 8 eV ε₁ often grazes zero, so the plasmon can be many eV wide, and another zero could have counted. Its energy hasn't been tested against measurement."], "structure": {"cell": {"a": 7.107, "c": 4.081}, "sites": [["Ba", "1a", 0, 0, 0], ["Pd", "3j", 0.5327, 0.4673, 0], ["Pd", "3k", 0.2031, 0.7969, 0.5], ["Si", "1c", "1/3", "2/3", 0], ["Si", "3k", 0.792, 0.208, 0.5]], "relaxed_in": "r²SCAN", "starting_structure": "a calculated one from the Alexandria database"}, "values": {"unscreened_plasma_energy_of_free_electrons_eV": 3.87, "least_unscreened_plasma_energy_over_polarisations_eV": 3.02, "polarisation_of_plasmon_and_onset": "along c", "lowest_plasmon_eV": 15.89, "interband_onset_eV": null, "reflectance_percent": {"450 nm": 43, "550 nm": 43, "633 nm": 48, "650 nm": 51}, "permittivity_at_633_nm": {"ε1": -2.6, "ε2": 10}, "dip_in_reflectance": {"wavelength_nm": 510, "reflectance_percent": 42}, "interband_ε2": {"0.5 eV": 50, "0.75 eV": 57, "1 eV": 51, "1.25 eV": 30, "1.5 eV": 16, "2 eV": 9.9, "3 eV": 12, "5 eV": 7.0}, "plasmonic_quality_−ε1/ε2_at_633_nm": 0.26, "colour_CIELAB": {"L*": 72, "a*": 3, "b*": 0, "C*": 3}, "sunlight_absorbed_by_an_opaque_piece_percent": 40, "daylight_through_a_10_nm_film_percent": 38, "width_of_hyperbolic_range_eV": 0.0, "absorption_of_a_small_sphere_in_water_um2_per_um3": {"400 to 700 nm": 20, "700 to 1350 nm": 5.7}, "mean_interband_ε2_from_800_to_2500_nm": 41}, "ground_state": {"method": "r²SCAN", "program": "dft", "energy_above_hull_meV_per_atom": 69, "magnetic_order": "none"}, "notes_on_the_results": {"notes": ["The free electrons' plasma energy is 3.87 eV (3.0 across c and 5.2 along c). The plasmon is given for light polarised along c, where the crystal conducts best. That polarisation's ε₁ first rises through zero at 2.01 eV, but with an ε₂ of 7.7 that is too damped to count as a plasmon. The lowest zero that is sharp, or has little loss, is the plasmon at 15.89 eV.", "Up to 8 eV, the mean ε₂ of the transitions between bands has a local peak of 13 at 3.1 eV. For light polarised along c, the ε₂ of the transitions between bands is already over 1 at 0.3 eV, the lowest energy that is looked at, so no onset is given. A clear window, in which it stays under 1 just above the plasmon, is looked for only where the plasmon lies under 5 eV.", "At 633 nm, depending on the polarisation, it reflects 51% across c and 42% along c, a contrast of 10 points by the unrounded values.", "The absorption of a small sphere of it in water has no strong, clear peak between 0.5 and 5 eV, but rises to 55 μm² per μm³ by 5 eV. The sphere's plasmon needs ε₁ near −3.5 and a small ε₂.", "From 5.28 eV to 7.80 eV, ε₁ is negative for one polarisation and positive for another, and that is the widest of several such stretches. But to count as hyperbolic it has to be larger in size than ε₂ in both, and no such range is 0.05 eV wide. Within that stretch it comes nearest at 6.87 eV, where ε is 0.59 + 5.2i across c and −0.57 + 4.9i along c."]}, "run_times": {"this_property": ["r²SCAN single point with independent-particle optics (11 atoms, 396 k-points, 158 bands, k·p interpolation between the k-points): 3.2 min on 4 vCPUs (Intel Xeon)."]}}